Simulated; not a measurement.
{"material": "amorphous SiO₂/largely crystalline HfO₂ with an oxide layer of 50% Hg and 50% Sc", "family": "dipole layers between amorphous silica and largely crystalline hafnia", "design": {"dopant": "Sc", "codopant": "Hg", "share": 50}, "added_cations_1e14_per_cm2": {"Hg": 3.63, "Sc": 3.63}, "method": "Learned potentials made this structure. NEP89 quenched the two films, and PET-MAD relaxed them, and then, with every mass set to 25 u, melted the middle of the stack at 5000 K, held it at 3200 K for 4.5 ps, cooled it to 1400 K in 9 ps and then to 100 K, and relaxed it. r²SCAN at 500 eV (PAW, Γ point, dipole correction) then relaxed it for up to 12 steps, towards 0.12 eV/Å. Atoms tagged 0 stayed where the potentials put them, and those tagged 2 moved as one body. The undoped stacks' and crystalline oxides' values were calculated beforehand in the DFT code, with the same PAW files. A threshold shift is the vacuum step of a blank, which is the same stack with a layer of HfO₂, less this stack's.", "check_against_measurements": "This method missed its check: for six elements, differences between mean shifts were 0.32 V off, where 0.25 was allowed and predicting no change gives 0.44. That supports a large change's direction, and not its size. The other quantities are unchecked. No measured shift was compared for Hg. Measured with Sc alone, in other stacks: −0.05 V for a whole film of its oxide, with fixed charge taken out (Adachi et al., ECS Transactions 11(4), 157, 2007).", "limits": "There is no silicon channel, gate metal or fixed charge, and the layer was put at the interface by hand. The potentials have no explicit long-range electrostatics. PET-MAD's energies favour large dipoles more than r²SCAN's do, so it probably exaggerates differences between layers. The slab's free faces can set its gap. The melt's height is fixed by an assumed volume for each oxide, which the added thickness mostly repeats.", "note": "This is one small glass. Its step scatters from glass to glass by 0.6 to 1.2 V, depending on the layer, so only the mean of many is a prediction. A state's shares are as the DFT code divides it among the atoms, and another division would give other shares.", "zero_of_the_shifts": "The blank only adds HfO₂ to HfO₂, which should shift nothing, yet its vacuum step lies 0.26 ± 0.05 V from that of the stack with no layer, for an unknown cause. So the zero of these shifts is unsure by about that much, and those from the blank were mostly more negative than the measured ones.", "r2SCAN": {"vacuum_step_hafnia_less_silica_eV": -1.197, "slab_gap_eV": 1.481, "highest_filled_state_shares": {"O": 0.88, "Si": 0.0, "Hf": 0.04, "Sc": 0.01, "Hg": 0.07}, "lowest_empty_state_shares": {"O": 0.46, "Si": 0.01, "Hf": 0.02, "Sc": 0.01, "Hg": 0.5}, "threshold_shift_V": -0.644, "largest_force_left_eV_per_angstrom": 0.874, "dopants": {"Hg": {"effective_coordination_number": 2.98, "oxygen_bond_angstrom": 2.135, "share_of_its_oxygens_on_Si": 0.33, "share_of_its_oxygens_on_Hf": 0.75}, "Sc": {"effective_coordination_number": 5.07, "oxygen_bond_angstrom": 2.072, "share_of_its_oxygens_on_Si": 0.11, "share_of_its_oxygens_on_Hf": 0.83}}, "Si_O_Si_bridges": 44, "oxygens_on_one_Si": 8, "O_O_bonds": 0}, "structure_from_the_learned_potentials": {"cell_angstrom": [10.5, 10.5, 29.0], "elements": "O Si O Si O O Si Si O Si O Si O O O O Si O O O O Si Si O O O Si O O O O O Si O O O O Si O O O O Si O O Si Si Si O O O Si O O Si O O O O O O Si Si O O O O O Si Si Si Si O Hf O O Hf O O O Hf Hf O O O Hf O Hf O Hf O O Hf O O O O Hf O O O O O Hf Hf O O Hf Hf O O Hf Hf O Hf O O Hf O O O O O O O O Hf O Hf O Hf O O O O O O Hf O O O Hf Hf Hf O O O O Sc Hg O O O Hg Sc Sc Sc O Hg Hg O O", "tags": "001110000111110001010111100110010101011101101011111100110110000000000011112222222112121111212222121111112121222222222121111222211122121211112111111111111111111111", "positions_angstrom": [[10.264, 2.8, 5.475], [2.263, 7.018, 7.019], [4.366, 5.291, 12.693], [6.668, 1.007, 12.665], [3.633, 7.58, 11.012], [3.798, 2.827, 8.264], [10.419, 5.594, 7.515], [8.931, 3.667, 5.984], [3.517, 6.931, 6.016], [5.58, 6.209, 13.184], [4.044, 0.91, 9.927], [3.387, 2.385, 9.789], [8.289, 4.028, 11.105], [5.416, 9.178, 10.667], [2.628, 7.058, 8.6], [5.298, 7.05, 7.84], [6.586, 6.3, 8.432], [7.082, 10.057, 13.33], [7.691, 7.498, 8.497], [8.847, 6.559, 10.636], [1.378, 5.684, 6.836], [7.714, 9.882, 14.86], [4.457, 8.655, 11.881], [9.545, 2.132, 9.89], [0.516, 0.182, 10.993], [4.754, 1.205, 6.323], [3.985, 2.627, 6.66], [6.359, 0.949, 11.024], [7.395, 0.723, 15.688], [5.816, 10.239, 8.293], [1.142, 0.468, 6.105], [5.271, 7.766, 12.968], [9.658, 3.0, 8.545], [3.678, 9.756, 12.714], [2.437, 2.69, 6.111], [1.818, 0.783, 14.548], [10.167, 6.987, 8.291], [7.66, 5.499, 10.998], [3.962, 3.527, 10.779], [5.618, 1.709, 13.687], [7.506, 3.908, 5.197], [1.17, 8.078, 10.504], [5.464, 0.102, 9.933], [3.308, 9.922, 7.415], [10.438, 2.626, 12.129], [5.055, 7.336, 6.253], [0.476, 9.447, 9.948], [9.048, 7.525, 9.344], [6.491, 5.617, 9.883], [8.038, 1.867, 12.67], [9.414, 9.024, 9.767], [3.202, 4.492, 11.869], [1.452, 8.335, 6.511], [1.031, 9.946, 8.512], [2.39, 7.008, 10.233], [1.805, 2.298, 10.194], [5.306, 8.948, 6.029], [2.239, 5.522, 10.943], [6.954, 5.886, 12.372], [5.923, 6.235, 5.387], [10.247, 4.506, 8.697], [1.723, 9.815, 7.09], [6.281, 4.722, 5.959], [6.855, 5.044, 7.448], [4.933, 3.802, 6.031], [8.547, 2.899, 7.366], [9.44, 5.187, 6.293], [0.447, 2.175, 7.96], [0.943, 2.064, 6.39], [4.836, 10.209, 6.988], [0.392, 1.792, 10.803], [8.894, 3.162, 12.369], [0.356, 7.787, 19.287], [4.19, 9.817, 17.755], [0.7, 6.554, 23.739], [0.695, 8.995, 23.801], [9.45, 2.607, 23.378], [2.446, 6.603, 21.781], [4.196, 6.552, 23.738], [2.447, 1.355, 21.797], [2.446, 7.849, 23.37], [5.655, 7.211, 16.461], [2.46, 0.457, 18.073], [9.447, 9.328, 21.988], [7.616, 5.27, 20.161], [5.949, 2.607, 23.378], [9.216, 5.197, 18.012], [6.143, 1.46, 19.626], [3.044, 3.243, 18.706], [2.276, 2.754, 14.83], [5.944, 6.607, 21.78], [8.815, 4.166, 13.632], [0.699, 5.19, 22.262], [2.447, 4.073, 21.981], [7.698, 8.995, 23.803], [0.698, 3.752, 23.797], [7.7, 0.205, 20.217], [9.447, 7.851, 23.371], [5.669, 3.363, 19.247], [9.99, 0.208, 17.847], [5.603, 0.786, 17.84], [4.177, 5.883, 19.952], [4.249, 0.481, 20.083], [9.406, 6.419, 19.611], [4.197, 10.442, 22.279], [0.781, 0.047, 20.176], [9.45, 6.603, 21.784], [5.65, 1.658, 15.761], [7.699, 10.443, 22.281], [5.949, 4.078, 21.983], [7.699, 1.31, 23.756], [2.448, 2.605, 23.379], [0.697, 10.442, 22.279], [9.451, 4.073, 21.979], [7.701, 5.189, 22.26], [0.701, 1.308, 23.755], [4.196, 8.994, 23.799], [9.475, 1.14, 19.559], [4.199, 1.308, 23.754], [3.841, 2.89, 16.014], [7.035, 8.559, 15.586], [0.712, 5.418, 20.225], [1.219, 9.22, 16.396], [5.949, 9.332, 21.991], [7.701, 3.752, 23.793], [5.948, 1.359, 21.797], [5.947, 7.85, 23.37], [0.606, 2.5, 15.982], [1.034, 9.409, 18.388], [1.863, 5.968, 17.788], [4.197, 5.189, 22.262], [2.446, 9.328, 21.988], [6.246, 5.803, 17.909], [9.448, 1.354, 21.798], [5.533, 8.288, 18.284], [7.696, 6.555, 23.734], [8.049, 2.347, 18.919], [2.368, 1.664, 19.656], [1.821, 4.842, 15.306], [3.962, 8.257, 16.202], [4.197, 3.75, 23.795], [4.54, 4.09, 17.636], [2.292, 6.639, 19.581], [6.176, 6.868, 19.646], [2.435, 3.591, 12.961], [4.2, 5.717, 16.461], [0.498, 2.492, 19.493], [6.253, 3.366, 16.73], [7.496, 4.129, 18.317], [0.094, 7.783, 14.251], [4.283, 0.143, 15.839], [2.148, 7.757, 14.279], [6.121, 6.085, 14.712], [0.019, 4.706, 14.489], [3.001, 9.626, 14.59], [0.188, 0.425, 15.844], [2.523, 6.67, 16.027], [7.929, 7.749, 19.569], [0.667, 3.973, 17.756], [8.26, 6.746, 14.396], [9.348, 9.828, 14.779], [2.854, 8.482, 18.865]]}, "structure_after_r2SCAN": {"cell_angstrom": [10.5, 10.5, 29.0], "elements": "O Si O Si O O Si Si O Si O Si O O O O Si O O O O Si Si O O O Si O O O O O Si O O O O Si O O O O Si O O Si Si Si O O O Si O O Si O O O O O O Si Si O O O O O Si Si Si Si O Hf O O Hf O O O Hf Hf O O O Hf O Hf O Hf O O Hf O O O O Hf O O O O O Hf Hf O O Hf Hf O O Hf Hf O Hf O O Hf O O O O O O O O Hf O Hf O Hf O O O O O O Hf O O O Hf Hf Hf O O O O Sc Hg O O O Hg Sc Sc Sc O Hg Hg O O", "tags": "001110000111110001010111100110010101011101101011111100110110000000000011112222222112121111212222121111112121222222222121111222211122121211112111111111111111111111", "positions_angstrom": [[10.264, 2.8, 5.475], [2.263, 7.018, 7.019], [4.627, 5.334, 12.559], [6.654, 1.218, 12.36], [3.733, 7.761, 10.899], [3.798, 2.827, 8.264], [10.419, 5.594, 7.515], [8.931, 3.667, 5.984], [3.517, 6.931, 6.016], [5.76, 6.327, 13.13], [3.999, 0.882, 9.914], [3.409, 2.391, 9.782], [8.305, 4.121, 11.11], [5.583, 9.313, 10.749], [2.628, 7.058, 8.6], [5.298, 7.05, 7.84], [6.586, 6.3, 8.432], [6.824, 10.223, 13.029], [7.691, 7.498, 8.497], [8.949, 6.596, 10.596], [1.378, 5.684, 6.836], [7.578, 10.061, 14.466], [4.522, 8.773, 11.863], [9.569, 2.176, 9.92], [0.523, 0.235, 11.009], [4.754, 1.205, 6.323], [3.985, 2.627, 6.66], [6.391, 1.188, 10.74], [7.42, 0.916, 15.313], [5.816, 10.239, 8.293], [1.142, 0.468, 6.105], [5.187, 7.844, 13.045], [9.658, 3.0, 8.545], [3.702, 9.923, 12.585], [2.437, 2.69, 6.111], [1.704, 1.135, 14.193], [10.167, 6.987, 8.291], [7.728, 5.614, 10.996], [4.064, 3.541, 10.714], [5.698, 2.078, 13.332], [7.506, 3.908, 5.197], [1.216, 8.146, 10.526], [5.465, 0.157, 9.868], [3.308, 9.922, 7.415], [10.483, 2.733, 12.145], [5.055, 7.336, 6.253], [0.488, 9.491, 9.954], [9.065, 7.567, 9.311], [6.52, 5.665, 9.911], [8.141, 1.827, 12.457], [9.43, 9.061, 9.767], [3.398, 4.601, 11.759], [1.452, 8.335, 6.511], [1.031, 9.946, 8.512], [2.464, 7.114, 10.219], [1.832, 2.356, 10.214], [5.306, 8.948, 6.029], [2.414, 5.632, 10.912], [7.164, 6.193, 12.364], [5.923, 6.235, 5.387], [10.247, 4.506, 8.697], [1.723, 9.815, 7.09], [6.281, 4.722, 5.959], [6.855, 5.044, 7.448], [4.933, 3.802, 6.031], [8.547, 2.899, 7.366], [9.44, 5.187, 6.293], [0.447, 2.175, 7.96], [0.943, 2.064, 6.39], [4.836, 10.209, 6.988], [0.424, 1.857, 10.822], [8.905, 3.203, 12.314], [0.321, 8.433, 18.935], [4.2, 10.37, 17.425], [0.701, 7.132, 23.248], [0.696, 9.574, 23.31], [9.45, 3.186, 22.887], [2.446, 7.181, 21.289], [4.196, 7.131, 23.246], [2.448, 1.934, 21.305], [2.447, 8.427, 22.878], [5.416, 7.633, 16.026], [2.442, 0.995, 17.563], [9.447, 9.906, 21.496], [7.667, 5.833, 19.634], [5.95, 3.186, 22.887], [9.106, 5.974, 17.294], [6.18, 2.006, 19.18], [3.076, 3.767, 18.281], [2.239, 3.033, 14.627], [5.944, 7.185, 21.289], [8.665, 4.078, 13.661], [0.7, 5.769, 21.771], [2.448, 4.652, 21.49], [7.698, 9.574, 23.312], [0.698, 4.331, 23.306], [7.708, 0.742, 19.723], [9.447, 8.43, 22.88], [5.718, 3.91, 18.792], [9.92, 0.67, 17.388], [5.679, 1.273, 17.415], [4.153, 6.447, 19.468], [4.252, 0.996, 19.547], [9.38, 7.095, 19.153], [4.198, 11.02, 21.788], [0.8, 0.634, 19.675], [9.45, 7.182, 21.293], [5.73, 2.044, 15.374], [7.699, 11.022, 21.79], [5.949, 4.656, 21.492], [7.699, 1.889, 23.264], [2.448, 3.184, 22.888], [0.698, 11.021, 21.788], [9.452, 4.652, 21.488], [7.701, 5.768, 21.769], [0.701, 1.887, 23.264], [4.196, 9.572, 23.308], [9.473, 1.651, 19.096], [4.199, 1.886, 23.263], [3.907, 3.218, 15.673], [7.077, 8.709, 15.238], [0.666, 5.992, 19.714], [1.104, 9.692, 15.909], [5.949, 9.91, 21.5], [7.701, 4.331, 23.302], [5.948, 1.938, 21.305], [5.947, 8.428, 22.878], [0.476, 2.84, 15.654], [1.028, 9.952, 17.897], [1.652, 6.638, 17.346], [4.198, 5.768, 21.771], [2.447, 9.907, 21.497], [6.161, 6.269, 17.441], [9.449, 1.933, 21.307], [5.45, 8.745, 17.796], [7.696, 7.134, 23.242], [8.092, 2.913, 18.49], [2.365, 2.171, 19.181], [1.67, 5.133, 15.024], [3.726, 8.648, 15.782], [4.197, 4.329, 23.304], [4.569, 4.509, 17.158], [2.291, 7.231, 19.147], [6.149, 7.369, 19.169], [2.542, 3.775, 12.834], [4.029, 6.109, 16.041], [0.492, 3.031, 18.941], [6.342, 3.779, 16.291], [7.462, 4.631, 17.874], [0.08, 8.662, 13.676], [4.313, 0.534, 15.468], [1.912, 7.927, 13.755], [6.242, 6.191, 14.681], [-0.167, 4.872, 14.342], [2.892, 9.998, 14.364], [-0.027, 0.903, 15.4], [2.343, 7.026, 15.537], [7.868, 8.33, 19.069], [0.77, 4.612, 17.519], [8.317, 6.654, 15.507], [9.205, 10.027, 14.229], [2.832, 9.052, 18.457]]}, "run_times": ["melt and quench of 2 cells with the learned potential PET-MAD, 64 runs (162 atoms): 2,800 to 8,957 s each on 4 vCPUs (AMD EPYC, Intel Xeon).", "r²SCAN relaxation, 122 runs (162 atoms): 133 to 1,452 s each on 16 vCPUs (AMD EPYC, Intel Xeon).", "HSE06 single point, 2 runs (162 atoms): 422 to 810 s each on 16 vCPUs (AMD EPYC, Intel Xeon)."]}